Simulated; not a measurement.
{"formula": "Hf6ZnAl2", "space_group": "P-62m", "property": "relaxed structure and formation energy", "method": {"name": "r²SCAN", "program": "dft", "known_error": "On alloys and other crystals with few anions or none in our tests, it missed measured formation enthalpies by 0.05 eV per atom and volumes by 1.5% on average. Its competing phases and elements may have used any of our builds. Put on one zero, their energies agreed within 0.13 meV per atom in nine of ten, but about one magnetic run in fifty ended in another state."}, "notes": ["A learned potential took the relaxation's first steps, and DFT finished it. No distortion of lower symmetry was looked for, except any that an order of spins or orbitals brings, so the crystal may be unstable against one.", "The values with spin–orbit coupling rest on a further run, with no atom moved. All the others leave it out.", "The hull is built from a list of measured and predicted phases of these elements, in the same method. Most of those were relaxed by a learned potential and then loosely by DFT, which in a few left the potential's cell as it was.", "In our tests the cohesive energies of 22 transition metals missed by 0.4 eV per atom on average, and a compound carries its elements' errors in proportion.", "The states at the Fermi level are averaged over about 0.1 eV.", "A label such as Hf1 counts that element's sites, in the structure's order.", "The formation energy is relative to hcp Hf, hcp Zn and fcc Al.", "Our list of phases has no other structure of this formula, so none was compared."], "structure": {"cell": {"a": 7.844, "c": 3.377}, "sites": [["Hf", "3f", 0.3941, 0, 0], ["Hf", "3g", 0.7308, 0, 0.5], ["Zn", "1a", 0, 0, 0], ["Al", "2d", "1/3", "2/3", 0.5]], "relaxed_in": "r²SCAN", "before_relaxation": {"source": "a calculated one from the Alexandria database", "space_group": "P-62m", "cell": {"a": 7.91, "c": 3.36}, "sites": [["Hf", "3f", 0.3934, 0, 0], ["Hf", "3g", 0.7287, 0, 0.5], ["Zn", "1a", 0, 0, 0], ["Al", "2d", "1/3", "2/3", 0.5]]}}, "values": {"formation_energy_eV_per_atom": -0.263, "energy_above_hull_meV_per_atom": 36, "cohesive_energy_eV_per_atom": 5.47, "band_gap_eV": 0.0, "states_at_fermi_level_per_eV_per_atom": 0.77, "unenhanced_sommerfeld_coefficient_mJ_per_K2_per_mol_of_atoms": 1.83, "density_g_per_cm3": 10.98, "volume_Å3_per_atom": 19.99, "magnetic_order": "none", "formation_energy_with_spin_orbit_eV_per_atom": -0.266, "band_gap_with_spin_orbit_eV": 0.0, "states_at_fermi_level_with_spin_orbit_per_eV_per_atom": 0.78, "dimensions_of_bonding": 3, "is_polar": false, "nearest_neighbours_Å": {"Hf–Zn": 2.7, "Hf–Al": 2.9}, "neighbours": {"Hf1": "4 Al at 2.94 Å, 1 Zn at 3.09 Å and 8 Hf (2 at 3.13, 4 at 3.22 and 2 at 3.38 Å)", "Hf2": "2 Zn at 2.70 Å, 2 Al at 2.90 Å and 10 Hf at 3.13 to 3.66 Å", "Zn": "9 Hf (6 at 2.70 and 3 at 3.09 Å)", "Al": "9 Hf (3 at 2.90 and 6 at 2.94 Å)"}, "shortest_distances_of_other_pairs_Å": {"Zn–Zn": 3.38, "Al–Al": 3.38}, "lowest_mixture_of_other_formulas": [{"formula": "Hf4Al3", "space_group": "P6/mmm", "share_of_atoms": 0.518, "formation_energy_eV_per_atom": -0.446, "structure_is_from": "the Materials Project"}, {"formula": "Hf2Zn", "space_group": "I4/mmm", "share_of_atoms": 0.333, "formation_energy_eV_per_atom": -0.202, "structure_is_from": "the Materials Project"}, {"formula": "Hf", "share_of_atoms": 0.148}], "energy_above_that_mixture_meV_per_atom": 36}, "notes_on_the_results": {"notes": ["No lower state came from starting with parallel or opposed spins."]}, "run_times": {"relaxation_and_ground_state": ["The learned potential PET-MAD, first guess at the structure, which DFT may not use (9 atoms): 11 s on 4 vCPUs (Intel Xeon).", "r²SCAN single point, 14 runs (9 atoms): from 20 s (275 k-points, light settings) to 67 s (275 k-points, spin-polarised, light settings) on 4 vCPUs, summing to 9.0 min.", "r²SCAN single point, 4 runs (18 atoms, spin-polarised, light settings): from 18 s (150 k-points) to 34 s (198 k-points) on 16 vCPUs, summing to 1.7 min.", "r²SCAN relaxation (9 atoms, 275 k-points, 5 steps): 38 s on 4 vCPUs (Intel Xeon).", "r²SCAN relaxation (9 atoms, 735 k-points, 4 steps): 16 s on 16 vCPUs (AMD EPYC).", "r²SCAN single point with band energies (9 atoms, 300 k-points, bands at 140 k-points): 13 s on 16 vCPUs (AMD EPYC).", "r²SCAN single point with density of states (9 atoms, 144 k-points, 1,152-point k-mesh for the density of states): 37 s on 4 vCPUs (Intel Xeon).", "r²SCAN+SOC single point with density of states (9 atoms, 144 k-points, 1,152-point k-mesh for the density of states): 33 s on 16 vCPUs (AMD EPYC).", "Together these used 85 vCPU-minutes."]}}